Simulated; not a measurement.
{"material": "amorphous Mg₂Y₂O₅ on Ge", "family": "amorphous insulators on silicon, germanium and other cubic channels", "design": {"channel": "Ge", "host": "Y", "guest": "Mg", "share": 0.5, "nitrogen": 0}, "what": "one periodic stack of amorphous Mg₂Y₂O₅ and Ge(001), with two interfaces", "formula": "Mg30Y30Ge88O91", "method": "A stack is periodic, with two abrupt interfaces on Ge(001), and has no native oxide, interlayer, hydrogen or fixed charge. The insulator has just enough extra anions to take the electrons of the faces' cut bonds. The insulator was melted and quenched between the faces by the learned potential PET-MAD, with every mass set to 25 u, under restraints that keep the channel whole, its back bonds free of anions, the anions apart and the film unpolarised. Then r²SCAN relaxed it for up to about eight steps at one k-point, with the channel's inner planes held, and lined up the two sides by the potentials at their atoms. The insulator's edges are medians over 6 cells of the glass alone, which PET-MAD quenched and r²SCAN relaxed. They are from PBE0 with 1/ε∞ of exact exchange, in one snapshot of PET-MAD's zero-point and 300 K vibrations. The channel's edges are HSE06's at r²SCAN's lattice, with the valence edge raised as spin–orbit coupling raises r²SCAN's. The code is our DFT code, but for the channel's lattice and spin–orbit shift and the glass's ε∞, which are VASP's.", "check_against_measurements": {"summary": "This method failed its check, against internal photoemission from one group on 12 channels and photoemission from seven groups on silicon. Between channels, a change in the insulator's conduction edge over the channel's valence edge was 0.68 eV off (root mean square), where 0.5 was allowed and predicting no change gives 0.70. A change of insulator was 0.69 eV off for electrons, against 0.64, and 0.87 for holes, against 0.92. Without silica, both were about twice as far off as predicting no change. Against internal photoemission, the conduction edges of insulators other than silica lay 0.5 eV too low on silicon, on average, and 0.5 eV too high on germanium. Barriers for holes were 0.7 eV too high on average, and Al₂O₃'s and HfO₂'s on silicon 0.9 to 2.3 eV too high. Nine of the alloy channels weren't compared, SiGe among them. The channel's gap, which the barrier for electrons subtracts, is unchecked, as are the density, the permittivity and the bonds.", "properties": {}}, "caveats": ["The potential feels no long-range field, and it sets where the ions near the interface end up, and so the interface's dipole. Melting eight pairs again in r²SCAN moved their mean barriers by up to 0.7 eV, and the standard errors leave that out.", "A stack has a gap if r²SCAN gives it over 0.3 eV at its one k-point. The others are averaged in, and the mean is unsound if they are the majority.", "By our own rule, a cell is partly crystallised if its cations' strongest Bragg peak is over half a perfect crystal's. Glassy ones have 0.15 to 0.4 of it, and some lie between.", "The hybrid's gaps of these glasses can miss those of real films by about 2 eV either way. Silica's is 9.9 eV against a measured 8.9 (Afanas'ev and Stesmans, 2000)."], "this_stack": {"electron_barrier_ev": 2.213, "hole_barrier_ev": 2.84, "r2scan_gap_at_one_k_point_ev": 0.726}, "mean_of_all_stacks": {"electron_barrier_ev": 2.555, "hole_barrier_ev": 2.498, "percent_with_a_gap": 90.0}, "partly_crystallised": false, "strongest_bragg_peak_of_the_cations": 0.241, "mean_atom_of_the_channel_faces": {"bonds_to_insulator_anions": 2.188, "bonds_to_insulator_cations": 0.062, "bonds_along_the_face": 0.0, "share_with_under_four_bonds": 0.0}, "largest_force_left_ev_angstrom": 0.535, "quench_ps": 13.8, "structure_from_learned_potential": {"lattice_angstrom": [[11.361, 0.0, 0.0], [0.0, 11.361, 0.0], [0.0, 0.0, 32.408]], "sites_fractional": [["Ge", 0.0004, 0.9657, 0.4422], ["Ge", 0.2625, 0.2969, 0.4495], ["Ge", 0.0099, 0.5306, 0.4365], ["Ge", 0.2331, 0.7178, 0.44], ["Ge", 0.5084, 0.0262, 0.4367], ["Ge", 0.729, 0.2297, 0.4413], ["Ge", 0.4365, 0.4649, 0.4622], ["Ge", 0.7698, 0.7774, 0.4271], ["Ge", 0.1275, 0.3851, 0.3962], ["Ge", 0.3631, 0.1439, 0.3978], ["Ge", 0.1363, 0.8677, 0.3942], ["Ge", 0.3822, 0.6072, 0.4002], ["Ge", 0.6098, 0.3863, 0.4038], ["Ge", 0.8836, 0.1218, 0.4003], ["Ge", 0.6184, 0.8868, 0.3916], ["Ge", 0.8746, 0.6274, 0.3891], ["Ge", 0.0026, 0.2511, 0.354], ["Ge", 0.2548, 0.0046, 0.3523], ["Ge", 0.0046, 0.7523, 0.3493], ["Ge", 0.2532, 0.5009, 0.3511], ["Ge", 0.5008, 0.2554, 0.3533], ["Ge", 0.7551, 0.0071, 0.3511], ["Ge", 0.4968, 0.7458, 0.3529], ["Ge", 0.7433, 0.4928, 0.3526], ["Ge", 0.125, 0.125, 0.3067], ["Ge", 0.375, 0.375, 0.3067], ["Ge", 0.125, 0.625, 0.3067], ["Ge", 0.375, 0.875, 0.3067], ["Ge", 0.625, 0.125, 0.3067], ["Ge", 0.875, 0.375, 0.3067], ["Ge", 0.625, 0.625, 0.3067], ["Ge", 0.875, 0.875, 0.3067], ["Ge", 0.0, 0.0, 0.2629], ["Ge", 0.25, 0.25, 0.2629], ["Ge", 0.0, 0.5, 0.2629], ["Ge", 0.25, 0.75, 0.2629], ["Ge", 0.5, 0.0, 0.2629], ["Ge", 0.75, 0.25, 0.2629], ["Ge", 0.5, 0.5, 0.2629], ["Ge", 0.75, 0.75, 0.2629], ["Ge", 0.125, 0.375, 0.2191], ["Ge", 0.375, 0.125, 0.2191], ["Ge", 0.125, 0.875, 0.2191], ["Ge", 0.375, 0.625, 0.2191], ["Ge", 0.625, 0.375, 0.2191], ["Ge", 0.875, 0.125, 0.2191], ["Ge", 0.625, 0.875, 0.2191], ["Ge", 0.875, 0.625, 0.2191], ["Ge", 0.0, 0.25, 0.1753], ["Ge", 0.25, 0.0, 0.1753], ["Ge", 0.0, 0.75, 0.1753], ["Ge", 0.25, 0.5, 0.1753], ["Ge", 0.5, 0.25, 0.1753], ["Ge", 0.75, 0.0, 0.1753], ["Ge", 0.5, 0.75, 0.1753], ["Ge", 0.75, 0.5, 0.1753], ["Ge", 0.125, 0.125, 0.1315], ["Ge", 0.375, 0.375, 0.1315], ["Ge", 0.125, 0.625, 0.1315], ["Ge", 0.375, 0.875, 0.1315], ["Ge", 0.625, 0.125, 0.1315], ["Ge", 0.875, 0.375, 0.1315], ["Ge", 0.625, 0.625, 0.1315], ["Ge", 0.875, 0.875, 0.1315], ["Ge", 0.0069, 0.993, 0.0856], ["Ge", 0.2539, 0.2451, 0.088], ["Ge", 0.9996, 0.4998, 0.0878], ["Ge", 0.2509, 0.7516, 0.0882], ["Ge", 0.5025, 0.0049, 0.0861], ["Ge", 0.7413, 0.2549, 0.0854], ["Ge", 0.51, 0.4929, 0.0866], ["Ge", 0.7488, 0.755, 0.0841], ["Ge", 0.1322, 0.376, 0.0469], ["Ge", 0.3804, 0.1314, 0.0408], ["Ge", 0.124, 0.8556, 0.0394], ["Ge", 0.3917, 0.635, 0.0483], ["Ge", 0.6402, 0.3938, 0.0348], ["Ge", 0.8751, 0.1252, 0.0467], ["Ge", 0.6343, 0.895, 0.0393], ["Ge", 0.8783, 0.6218, 0.041], ["Ge", 0.0007, 0.2512, 0.0055], ["Ge", 0.2849, 0.9652, 0.0034], ["Ge", 0.0281, 0.6922, 0.9887], ["Ge", 0.2609, 0.5116, 0.0091], ["Ge", 0.4658, 0.2978, 0.9959], ["Ge", 0.7588, 0.0304, 0.9918], ["Ge", 0.507, 0.762, 0.0002], ["Ge", 0.8339, 0.4921, 0.9799], ["O", 0.0462, 0.586, 0.7632], ["O", 0.7759, 0.7786, 0.6121], ["Mg", 0.3728, 0.9197, 0.9197], ["Mg", 0.6184, 0.6556, 0.5138], ["Mg", 0.7301, 0.8696, 0.7512], ["O", 0.2004, 0.5591, 0.5661], ["O", 0.1519, 0.3012, 0.576], ["Mg", 0.9361, 0.727, 0.762], ["O", 0.276, 0.5606, 0.9001], ["Mg", 0.1858, 0.4469, 0.6147], ["Y", 0.5894, 0.3043, 0.8163], ["O", 0.1717, 0.2496, 0.4903], ["Y", 0.118, 0.433, 0.5238], ["O", 0.6362, 0.1038, 0.4593], ["Mg", 0.4398, 0.8425, 0.7537], ["O", 0.9057, 0.1196, 0.8886], ["O", 0.3907, 0.3069, 0.7433], ["O", 0.6575, 0.252, 0.8755], ["O", 0.2692, 0.8167, 0.8869], ["Mg", 0.3098, 0.3883, 0.7948], ["O", 0.9658, 0.6749, 0.6555], ["Mg", 0.9893, 0.2843, 0.6818], ["Mg", 0.9664, 0.3014, 0.5986], ["Y", 0.0376, 0.5234, 0.6957], ["O", 0.9394, 0.5862, 0.9512], ["O", 0.7568, 0.6925, 0.8873], ["Mg", 0.2018, 0.1685, 0.9356], ["O", 0.8781, 0.8797, 0.7806], ["Y", 0.1323, 0.8189, 0.5321], ["O", 0.4238, 0.0033, 0.7276], ["O", 0.5993, 0.239, 0.663], ["O", 0.9318, 0.1457, 0.5666], ["O", 0.7069, 0.1469, 0.9595], ["Y", 0.6734, 0.8603, 0.9099], ["O", 0.7025, 0.3837, 0.5889], ["O", 0.8628, 0.4207, 0.712], ["O", 0.345, 0.0425, 0.8343], ["Y", 0.3453, 0.1283, 0.774], ["O", 0.5321, 0.5406, 0.8744], ["O", 0.4663, 0.2555, 0.943], ["O", 0.7869, 0.9244, 0.5373], ["Mg", 0.7357, 0.3465, 0.6761], ["O", 0.2561, 0.0158, 0.9529], ["Mg", 0.2775, 0.2898, 0.6898], ["Y", 0.1815, 0.9293, 0.8388], ["O", 0.5276, 0.7772, 0.5411], ["O", 0.1844, 0.0813, 0.7387], ["Mg", 0.9313, 0.7145, 0.8963], ["O", 0.7657, 0.6125, 0.5405], ["O", 0.2017, 0.2516, 0.8068], ["Mg", 0.7405, 0.0781, 0.5136], ["O", 0.3277, 0.384, 0.642], ["O", 0.5227, 0.9939, 0.9054], ["Y", 0.9145, 0.9544, 0.5916], ["O", 0.1024, 0.9612, 0.5768], ["O", 0.2426, 0.8762, 0.6561], ["Y", 0.0915, 0.4595, 0.9158], ["Y", 0.8124, 0.2741, 0.9133], ["Mg", 0.8391, 0.7919, 0.6677], ["O", 0.4462, 0.601, 0.6103], ["O", 0.7456, 0.0184, 0.6226], ["O", 0.1952, 0.6264, 0.6812], ["O", 0.2794, 0.1398, 0.6533], ["O", 0.3564, 0.4171, 0.9788], ["Mg", 0.8455, 0.2826, 0.7519], ["Y", 0.7935, 0.425, 0.5289], ["O", 0.1546, 0.086, 0.8837], ["O", 0.6078, 0.0801, 0.5531], ["Mg", 0.0913, 0.2318, 0.7581], ["O", 0.3056, 0.0939, 0.5614], ["O", 0.9592, 0.3167, 0.7944], ["Mg", 0.277, 0.0133, 0.6921], ["O", 0.723, 0.9481, 0.8543], ["Y", 0.6474, 0.8902, 0.5806], ["Y", 0.0304, 0.2055, 0.8471], ["Mg", 0.8379, 0.0717, 0.6739], ["O", 0.0304, 0.0453, 0.8081], ["Mg", 0.1751, 0.6998, 0.9136], ["Mg", 0.4008, 0.8731, 0.5187], ["Y", 0.9727, 0.502, 0.8185], ["O", 0.8518, 0.2369, 0.6467], ["O", 0.5448, 0.1277, 0.7909], ["O", 0.4103, 0.3162, 0.8415], ["Mg", 0.8366, 0.7718, 0.5128], ["O", 0.1282, 0.3439, 0.7149], ["O", 0.3912, 0.8573, 0.9795], ["Y", 0.5864, 0.1248, 0.7205], ["Y", 0.7331, 0.5527, 0.7352], ["Mg", 0.2871, 0.1961, 0.8577], ["Y", 0.2291, 0.6759, 0.7534], ["Y", 0.544, 0.9648, 0.8327], ["Y", 0.4539, 0.1702, 0.5272], ["O", 0.9521, 0.9315, 0.6664], ["Mg", 0.6433, 0.5897, 0.9184], ["O", 0.8233, 0.9329, 0.9544], ["O", 0.8868, 0.8573, 0.4562], ["O", 0.5267, 0.7824, 0.8629], ["O", 0.0713, 0.9766, 0.4913], ["O", 0.7118, 0.7201, 0.4717], ["Y", 0.8946, 0.6258, 0.5934], ["O", 0.5836, 0.715, 0.9558], ["O", 0.8227, 0.6052, 0.7979], ["Y", 0.0038, 0.9885, 0.9249], ["O", 0.73, 0.4567, 0.9415], ["O", 0.2979, 0.5549, 0.8008], ["O", 0.3035, 0.8097, 0.7976], ["O", 0.051, 0.605, 0.8739], ["O", 0.9588, 0.3712, 0.8788], ["Y", 0.6808, 0.1941, 0.6039], ["O", 0.7707, 0.249, 0.4944], ["O", 0.4975, 0.5349, 0.5064], ["O", 0.0818, 0.8079, 0.7341], ["Mg", 0.0869, 0.799, 0.6724], ["O", 0.4236, 0.3013, 0.4712], ["O", 0.9952, 0.8706, 0.8716], ["Y", 0.3713, 0.6375, 0.5516], ["O", 0.2218, 0.3109, 0.9027], ["O", 0.4384, 0.0024, 0.4847], ["O", 0.0576, 0.1583, 0.9668], ["O", 0.5903, 0.824, 0.7829], ["Y", 0.5153, 0.4237, 0.6245], ["O", 0.9424, 0.1638, 0.7228], ["O", 0.3018, 0.8218, 0.5683], ["O", 0.7285, 0.0084, 0.716], ["O", 0.0453, 0.7849, 0.9447], ["Y", 0.3457, 0.7089, 0.6567], ["O", 0.9492, 0.4447, 0.5632], ["Y", 0.0067, 0.9844, 0.7429], ["Mg", 0.886, 0.957, 0.8345], ["O", 0.289, 0.764, 0.4894], ["Mg", 0.5291, 0.4054, 0.7324], ["O", 0.4705, 0.28, 0.5807], ["O", 0.5942, 0.5005, 0.7817], ["O", 0.6739, 0.2916, 0.7476], ["O", 0.1021, 0.6452, 0.4618], ["Y", 0.3992, 0.4144, 0.9024], ["Mg", 0.2571, 0.9683, 0.6036], ["Mg", 0.5787, 0.1497, 0.9178], ["O", 0.7921, 0.7284, 0.7208], ["O", 0.6145, 0.4761, 0.6861], ["O", 0.9255, 0.3571, 0.9713], ["O", 0.968, 0.7588, 0.5537], ["Mg", 0.3114, 0.2337, 0.6046], ["O", 0.9565, 0.4619, 0.4813], ["O", 0.3955, 0.7184, 0.7182], ["Y", 0.1137, 0.1278, 0.5398], ["Y", 0.3658, 0.674, 0.8501], ["Y", 0.6484, 0.6601, 0.8277], ["O", 0.1599, 0.5937, 0.9743], ["O", 0.2762, 0.4588, 0.4751], ["O", 0.0352, 0.4092, 0.6418]]}, "structure_after_r2scan": {"lattice_angstrom": [[11.361, 0.0, 0.0], [0.0, 11.361, 0.0], [0.0, 0.0, 32.408]], "sites_fractional": [["Ge", 0.9908, 0.9629, 0.4399], ["Ge", 0.2551, 0.2655, 0.4407], ["Ge", 0.0017, 0.5313, 0.4347], ["Ge", 0.2234, 0.7186, 0.4393], ["Ge", 0.5032, 0.0216, 0.4347], ["Ge", 0.7175, 0.2306, 0.4397], ["Ge", 0.4084, 0.4746, 0.4636], ["Ge", 0.7658, 0.7717, 0.4262], ["Ge", 0.1268, 0.3875, 0.3962], ["Ge", 0.3639, 0.1304, 0.3931], ["Ge", 0.1301, 0.8677, 0.3936], ["Ge", 0.3716, 0.6066, 0.401], ["Ge", 0.6076, 0.3915, 0.4031], ["Ge", 0.8755, 0.1218, 0.4012], ["Ge", 0.6176, 0.8843, 0.3917], ["Ge", 0.8687, 0.6254, 0.3867], ["Ge", 0.0005, 0.2497, 0.354], ["Ge", 0.2483, 0.9984, 0.35], ["Ge", 0.0026, 0.7506, 0.3484], ["Ge", 0.2513, 0.5001, 0.3499], ["Ge", 0.5026, 0.2568, 0.3526], ["Ge", 0.7536, 0.0056, 0.3507], ["Ge", 0.4949, 0.7429, 0.3532], ["Ge", 0.7402, 0.4883, 0.3505], ["Ge", 0.125, 0.125, 0.3067], ["Ge", 0.375, 0.375, 0.3067], ["Ge", 0.125, 0.625, 0.3067], ["Ge", 0.375, 0.875, 0.3067], ["Ge", 0.625, 0.125, 0.3067], ["Ge", 0.875, 0.375, 0.3067], ["Ge", 0.625, 0.625, 0.3067], ["Ge", 0.875, 0.875, 0.3067], ["Ge", 0.0, 0.0, 0.2629], ["Ge", 0.25, 0.25, 0.2629], ["Ge", 0.0, 0.5, 0.2629], ["Ge", 0.25, 0.75, 0.2629], ["Ge", 0.5, 0.0, 0.2629], ["Ge", 0.75, 0.25, 0.2629], ["Ge", 0.5, 0.5, 0.2629], ["Ge", 0.75, 0.75, 0.2629], ["Ge", 0.125, 0.375, 0.2191], ["Ge", 0.375, 0.125, 0.2191], ["Ge", 0.125, 0.875, 0.2191], ["Ge", 0.375, 0.625, 0.2191], ["Ge", 0.625, 0.375, 0.2191], ["Ge", 0.875, 0.125, 0.2191], ["Ge", 0.625, 0.875, 0.2191], ["Ge", 0.875, 0.625, 0.2191], ["Ge", 0.0, 0.25, 0.1753], ["Ge", 0.25, 0.0, 0.1753], ["Ge", 0.0, 0.75, 0.1753], ["Ge", 0.25, 0.5, 0.1753], ["Ge", 0.5, 0.25, 0.1753], ["Ge", 0.75, 0.0, 0.1753], ["Ge", 0.5, 0.75, 0.1753], ["Ge", 0.75, 0.5, 0.1753], ["Ge", 0.125, 0.125, 0.1315], ["Ge", 0.375, 0.375, 0.1315], ["Ge", 0.125, 0.625, 0.1315], ["Ge", 0.375, 0.875, 0.1315], ["Ge", 0.625, 0.125, 0.1315], ["Ge", 0.875, 0.375, 0.1315], ["Ge", 0.625, 0.625, 0.1315], ["Ge", 0.875, 0.875, 0.1315], ["Ge", 0.0052, 0.9925, 0.0856], ["Ge", 0.252, 0.2454, 0.0878], ["Ge", 0.9986, 0.4994, 0.088], ["Ge", 0.2482, 0.754, 0.0881], ["Ge", 0.5004, 0.0063, 0.0861], ["Ge", 0.7389, 0.2547, 0.0857], ["Ge", 0.5082, 0.4948, 0.0862], ["Ge", 0.7479, 0.7552, 0.0847], ["Ge", 0.1262, 0.3726, 0.0458], ["Ge", 0.3761, 0.1311, 0.0397], ["Ge", 0.1187, 0.8541, 0.0382], ["Ge", 0.3844, 0.6335, 0.0476], ["Ge", 0.636, 0.3915, 0.0339], ["Ge", 0.8687, 0.1213, 0.0466], ["Ge", 0.6291, 0.8916, 0.0392], ["Ge", 0.8741, 0.6193, 0.0416], ["Ge", 0.991, 0.248, 0.0051], ["Ge", 0.2774, 0.9655, 0.0033], ["Ge", 0.0171, 0.6862, 0.9876], ["Ge", 0.253, 0.5101, 0.0085], ["Ge", 0.4598, 0.2996, 0.995], ["Ge", 0.7512, 0.0255, 0.9913], ["Ge", 0.4979, 0.7618, 0.0], ["Ge", 0.8206, 0.4878, 0.9811], ["O", 0.0307, 0.5797, 0.761], ["O", 0.7733, 0.7781, 0.6093], ["Mg", 0.3591, 0.9165, 0.9192], ["Mg", 0.6086, 0.6556, 0.5127], ["Mg", 0.7139, 0.8635, 0.7497], ["O", 0.1791, 0.5523, 0.5674], ["O", 0.1395, 0.2902, 0.5719], ["Mg", 0.9197, 0.721, 0.7605], ["O", 0.2628, 0.5579, 0.8984], ["Mg", 0.1692, 0.431, 0.6116], ["Y", 0.5761, 0.3022, 0.8167], ["O", 0.1661, 0.245, 0.485], ["Y", 0.1092, 0.4296, 0.5205], ["O", 0.61, 0.1212, 0.457], ["Mg", 0.4259, 0.8384, 0.7519], ["O", 0.89, 0.1153, 0.8872], ["O", 0.3762, 0.3001, 0.7406], ["O", 0.6472, 0.2502, 0.8757], ["O", 0.2558, 0.8146, 0.8856], ["Mg", 0.2974, 0.3855, 0.7931], ["O", 0.9521, 0.6676, 0.6552], ["Mg", 0.9714, 0.2778, 0.6785], ["Mg", 0.9482, 0.2921, 0.5944], ["Y", 0.0252, 0.5145, 0.6941], ["O", 0.9277, 0.5806, 0.9518], ["O", 0.7429, 0.6894, 0.8865], ["Mg", 0.1859, 0.1647, 0.9346], ["O", 0.862, 0.8741, 0.779], ["Y", 0.122, 0.8205, 0.5308], ["O", 0.41, 0.0005, 0.7266], ["O", 0.5887, 0.2355, 0.6647], ["O", 0.9121, 0.1408, 0.5582], ["O", 0.6972, 0.1418, 0.9594], ["Y", 0.6583, 0.8567, 0.9089], ["O", 0.6952, 0.3838, 0.5972], ["O", 0.8461, 0.4135, 0.7067], ["O", 0.3277, 0.0406, 0.8335], ["Y", 0.3298, 0.1247, 0.7729], ["O", 0.5204, 0.5365, 0.8729], ["O", 0.4613, 0.2577, 0.9423], ["O", 0.7875, 0.9206, 0.5358], ["Mg", 0.731, 0.3589, 0.6622], ["O", 0.2445, 0.0142, 0.9526], ["Mg", 0.2632, 0.2748, 0.6866], ["Y", 0.1671, 0.9265, 0.8377], ["O", 0.5166, 0.7767, 0.5392], ["O", 0.1701, 0.0799, 0.7355], ["Mg", 0.9167, 0.7104, 0.8956], ["O", 0.7557, 0.6112, 0.5409], ["O", 0.1855, 0.2501, 0.805], ["Mg", 0.7717, 0.0922, 0.5217], ["O", 0.3123, 0.3681, 0.6384], ["O", 0.5086, 0.9912, 0.9043], ["Y", 0.9056, 0.943, 0.5925], ["O", 0.0912, 0.9647, 0.5751], ["O", 0.2249, 0.8685, 0.6548], ["Y", 0.0793, 0.4565, 0.9149], ["Y", 0.8015, 0.2711, 0.9137], ["Mg", 0.8251, 0.7845, 0.6665], ["O", 0.4232, 0.5908, 0.6066], ["O", 0.7308, 0.0139, 0.6204], ["O", 0.1785, 0.6242, 0.6818], ["O", 0.2705, 0.1203, 0.6474], ["O", 0.352, 0.4199, 0.9779], ["Mg", 0.8285, 0.28, 0.7487], ["Y", 0.7804, 0.4273, 0.5268], ["O", 0.1379, 0.0842, 0.8824], ["O", 0.6085, 0.0786, 0.5491], ["Mg", 0.0758, 0.229, 0.7556], ["O", 0.3039, 0.0846, 0.5556], ["O", 0.9427, 0.3144, 0.7917], ["Mg", 0.2643, 0.0037, 0.6908], ["O", 0.7074, 0.9425, 0.853], ["Y", 0.6421, 0.8878, 0.5761], ["Y", 0.012, 0.2009, 0.8448], ["Mg", 0.8203, 0.0661, 0.6722], ["O", 0.015, 0.0412, 0.8063], ["Mg", 0.1615, 0.6973, 0.9121], ["Mg", 0.3874, 0.8755, 0.5201], ["Y", 0.9602, 0.4978, 0.8172], ["O", 0.8428, 0.225, 0.6417], ["O", 0.5273, 0.1237, 0.7913], ["O", 0.3951, 0.3145, 0.8402], ["Mg", 0.8324, 0.7657, 0.5121], ["O", 0.1135, 0.3344, 0.7102], ["O", 0.3834, 0.8586, 0.9795], ["Y", 0.5741, 0.1222, 0.7217], ["Y", 0.7173, 0.5449, 0.7337], ["Mg", 0.2706, 0.1958, 0.8566], ["Y", 0.2148, 0.6737, 0.7518], ["Y", 0.5273, 0.9603, 0.8322], ["Y", 0.4566, 0.165, 0.5218], ["O", 0.937, 0.9253, 0.6656], ["Mg", 0.6308, 0.5859, 0.9175], ["O", 0.8108, 0.9283, 0.9531], ["O", 0.8835, 0.8504, 0.4542], ["O", 0.5127, 0.7782, 0.8621], ["O", 0.0629, 0.976, 0.4886], ["O", 0.7105, 0.7111, 0.471], ["Y", 0.8907, 0.617, 0.5926], ["O", 0.5694, 0.7127, 0.9549], ["O", 0.8086, 0.5984, 0.7965], ["Y", 0.9891, 0.9844, 0.9232], ["O", 0.7204, 0.4555, 0.941], ["O", 0.281, 0.5517, 0.7994], ["O", 0.2908, 0.807, 0.7965], ["O", 0.0363, 0.6013, 0.8732], ["O", 0.9476, 0.3664, 0.8777], ["Y", 0.6571, 0.1876, 0.6041], ["O", 0.7589, 0.2535, 0.4927], ["O", 0.5004, 0.5262, 0.5041], ["O", 0.0673, 0.8053, 0.7343], ["Mg", 0.0729, 0.7907, 0.673], ["O", 0.3985, 0.312, 0.4648], ["O", 0.981, 0.8662, 0.8703], ["Y", 0.3478, 0.6265, 0.5467], ["O", 0.2117, 0.3082, 0.9033], ["O", 0.4292, 0.9972, 0.4819], ["O", 0.0402, 0.1562, 0.9648], ["O", 0.575, 0.8196, 0.7818], ["Y", 0.4982, 0.4215, 0.6235], ["O", 0.9251, 0.1594, 0.7205], ["O", 0.2872, 0.8144, 0.568], ["O", 0.7126, 0.0028, 0.7148], ["O", 0.0325, 0.7802, 0.9438], ["Y", 0.3265, 0.7022, 0.6534], ["O", 0.9349, 0.4365, 0.56], ["Y", 0.9898, 0.9808, 0.7414], ["Mg", 0.87, 0.9503, 0.833], ["O", 0.2768, 0.7679, 0.4883], ["Mg", 0.5208, 0.3927, 0.7302], ["O", 0.4695, 0.2685, 0.5787], ["O", 0.5783, 0.4982, 0.78], ["O", 0.6579, 0.2867, 0.7512], ["O", 0.0886, 0.6503, 0.4585], ["Y", 0.3875, 0.412, 0.9015], ["Mg", 0.2442, 0.9681, 0.6037], ["Mg", 0.5683, 0.1461, 0.9174], ["O", 0.7751, 0.7213, 0.7193], ["O", 0.5993, 0.4727, 0.6836], ["O", 0.9123, 0.3537, 0.9722], ["O", 0.9629, 0.7526, 0.5533], ["Mg", 0.3071, 0.2213, 0.6003], ["O", 0.9447, 0.4641, 0.4793], ["O", 0.3793, 0.7182, 0.715], ["Y", 0.1059, 0.1238, 0.5356], ["Y", 0.3517, 0.6708, 0.8487], ["Y", 0.6348, 0.6566, 0.8263], ["O", 0.1508, 0.5901, 0.9734], ["O", 0.2697, 0.4986, 0.4877], ["O", 0.0161, 0.4043, 0.638]]}, "definitions": "The barrier for holes is the channel's valence edge less the insulator's, and that for electrons is the insulator's conduction edge less the channel's. By our own rule, the glass's valence edge passes over one filled level for every 20 anions, which in oxides usually puts it 0.2 to 0.7 eV under the highest, and with nitrogen can put it further. Its conduction edge passes over up to as many empty levels that are spread over fewer than ten atoms.", "run_times": ["r²SCAN and HSE06 on the channel's crystal in our DFT code (8 atoms): 44 s on 16 vCPUs (Intel Xeon).", "melt, quench and vibrations of the glass with PET-MAD, 6 runs (108 atoms): 1,428 to 1,977 s each on 4 vCPUs (AMD EPYC).", "r²SCAN relaxation of the glass in our DFT code, 6 runs (108 atoms): 84 to 479 s each on 16 vCPUs (AMD EPYC, Intel Xeon).", "levels of the glass in our DFT code, once with HSE06 and twice with dielectric-dependent PBE0, 6 runs (108 atoms): 195 to 563 s each on 16 vCPUs (AMD EPYC, Intel Xeon).", "melt and quench of the insulator on the channel with PET-MAD, 10 runs (239 atoms): 524 to 2,145 s each on 16 vCPUs (AMD EPYC, Intel Xeon).", "r²SCAN relaxation of the stack in our DFT code, 10 runs (239 atoms): 228 to 944 s each on 16 vCPUs (AMD EPYC, Intel Xeon)."]}